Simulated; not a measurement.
{"material": "amorphous Ta₆₆Bi₁₄La₁₂Zr₈ oxide", "nominal_atomic_percent": {"Bi": 4.38, "La": 3.75, "O": 68.75, "Ta": 20.62, "Zr": 2.5}, "how_its_cells_were_made": "The learned potential PET-MAD-S 1.6 cooled 6 melts of about 101 atoms (starting temperature 4300 to 4500 K) at 94 to 99 K/ps, with its pressure corrected to DFT's, to 45% of their starting temperature, and then to 300 K in a few ps. VASP, in r²SCAN+rVV10 without spin, then relaxed each glass's atoms and volume at 0 K. Springs kept the hot anions from pairing. So fast a quench leaves more disorder than a real glass has, and the composition may really crystallise or unmix.", "cell": "Number 2 of 6. One cell's values scatter about the glass's.", "atoms_in_the_cell": {"Bi": 5, "La": 4, "O": 70, "Ta": 21, "Zr": 2}, "structure": {"method": "A learned potential's quench, last relaxed in r²SCAN+rVV10 by our DFT code.", "cubic_cell_side_angstrom": 11.252, "positions_angstrom": {"Bi": [[4.05, 1.94, 4.95], [7.56, 7.23, 2.4], [5.66, 1.35, 0.83], [8.95, 1.09, 9.86], [3.34, 9.4, 6.51]], "La": [[4.47, 4.7, 1.39], [5.09, 7.75, 9.91], [0.49, 2.94, 8.88], [8.83, 2.94, 2.37]], "O": [[2.65, 3.21, 0.62], [9.61, 9.09, 8.16], [3.04, 9.09, 2.97], [11.09, 5.73, 1.65], [4.67, 3.3, 7.35], [3.97, 6.18, 8.55], [1.89, 6.3, 7.33], [5.23, 8.42, 7.49], [6.74, 3.66, 1.11], [2.19, 1.54, 8.2], [9.41, 3.79, 11.18], [0.09, 2.88, 6.57], [7.42, 9.77, 2.96], [2.77, 11.23, 10.5], [11.24, 8.37, 5.83], [3.27, 5.94, 11.02], [10.04, 10.43, 5.2], [5.26, 0.22, 4.44], [6.84, 4.52, 8.69], [4.91, 5.62, 3.56], [8.22, 8.69, 0.8], [5.74, 3.16, 4.7], [10.1, 3.02, 4.44], [8.42, 5.83, 0.82], [0.06, 5.43, 4.62], [7.68, 4.77, 3.36], [7.66, 6.92, 7.23], [2.41, 4.15, 5.76], [8.82, 5.72, 9.58], [10.3, 7.45, 10.7], [7.12, 2.61, 10.16], [7.16, 0.89, 2.42], [9.12, 1.03, 0.85], [3.85, 2.41, 2.82], [0.46, 10.18, 8.9], [6.91, 11.08, 11.21], [1.31, 10.55, 6.52], [2.49, 4.17, 8.65], [5.97, 5.72, 10.95], [0.5, 8.03, 3.03], [10.02, 0.73, 7.41], [7.34, 1.79, 7.4], [1.55, 7.65, 9.54], [4.99, 1.49, 9.39], [11.07, 1.27, 10.36], [2.14, 6.84, 4.68], [6.96, 6.84, 4.73], [0.05, 2.18, 1.83], [9.18, 7.94, 3.8], [0.48, 5.09, 10.12], [1.56, 4.19, 3.06], [8.12, 1.25, 4.88], [9.37, 3.48, 8.07], [4.19, 0.02, 6.99], [9.47, 10.33, 10.74], [4.62, 10.91, 1.56], [5.29, 7.75, 2.0], [3.37, 8.83, 0.03], [10.07, 10.37, 2.33], [7.29, 8.35, 9.62], [4.89, 8.29, 4.9], [10.35, 5.93, 7.09], [1.56, 1.9, 4.21], [2.8, 6.44, 2.2], [5.1, 5.64, 6.18], [1.01, 9.81, 0.52], [7.9, 4.33, 6.12], [3.23, 9.66, 8.69], [7.19, 9.72, 5.69], [1.91, 0.48, 1.81]], "Ta": [[7.03, 11.12, 4.31], [6.48, 4.88, 4.76], [3.5, 0.48, 8.76], [10.21, 5.6, 11.25], [0.6, 6.63, 6.05], [4.13, 7.45, 3.37], [2.23, 5.87, 9.56], [6.5, 8.03, 6.16], [8.15, 10.53, 1.3], [10.45, 9.16, 3.83], [0.71, 3.4, 4.88], [10.82, 10.28, 7.02], [3.0, 10.09, 1.39], [3.62, 4.91, 7.08], [6.18, 2.73, 8.41], [1.73, 9.46, 10.0], [9.05, 8.64, 9.91], [1.16, 6.2, 3.03], [1.99, 2.45, 2.15], [8.64, 5.32, 7.7], [7.43, 4.55, 10.77]], "Zr": [[11.19, 0.36, 0.9], [9.22, 2.37, 6.29]]}}, "density": {"method": "The volume that VASP's r²SCAN+rVV10 gave after the learned potential's quench.", "known_error": "It was 4% from the measured density (root mean square) in 45 oxide glasses and dense films.", "g_per_cm3": 7.81}, "thermal_conductivity": {"method": "Calculated by the harmonic theory of Allen and Feldman, in r²SCAN+rVV10 without spin, by our plane-wave PAW DFT code. That relaxed the cell's atoms again at its volume, to 0.003 eV/Å, and found its force constants by perturbation theory, at 500 eV and Γ. They were interpolated to 4×4×4 wavevectors, with the long-ranged forces of the Born charges. A mode's diffusivity sums its couplings to the others by the heat flux, and we gave that sum's delta function a Gaussian's standard deviation of 0.99 meV, which is four spacings of the lower half of the modes. The modes have Bose–Einstein statistics, and the structure is frozen at every temperature. Anharmonicity, the long free paths of sound waves, any electrons' heat and a film's interfaces are left out.", "known_error": "It usually reads low, and it failed its check on films. For about 55 bulk oxide glasses at room temperature, it gave a median 0.8 of the measured value, and 0.65 to 1.1 for eight in ten. About a quarter of those were measured as diffusivities, which we multiplied by our own heat capacities. For 19 oxide and nitride films the median was 0.8 too, but that range was 0.5 to 1.6, and it predicted the changes between one laboratory's films no better than assuming none. In–Zn and In–Ga–Zn oxides read 0.45 to 0.75, and no oxide of Hf or Zr could be checked. Other temperatures are nearly unchecked, and the cold values can be much lower still, as Si₃N₄'s was at 100 K.", "cautions": ["Some of these results are doubtful; see the notes after them."], "at_300_k_w_per_m_k": 0.696, "along_x_y_and_z_at_300_k_w_per_m_k": [0.739, 0.668, 0.681], "by_temperature_w_per_m_k": {"100 K": 0.366, "150 K": 0.489, "200 K": 0.58, "250 K": 0.647, "300 K": 0.696, "400 K": 0.759, "500 K": 0.796, "600 K": 0.818}, "notes_on_the_results": {"cautions": ["In this cell, some interpolated modes away from Γ are imaginary, and are left out."]}}, "dielectric_response": {"method": "Perturbation theory in r²SCAN+rVV10 by our DFT code, on a shifted 2×2×2 mesh, with the ions' part from the harmonic modes at Γ. One soft mode can dominate that part in a cell.", "known_error": "These weren't themselves checked against measurements. In 356 oxide cells both constants were a median 2% above those of a method in VASP, whose static constant erred by about 25% against measured oxides. That one was 1.6 to 1.8 times too high for five of nine films with much La or Zr, and only 0.4 to 0.6 of the four highest measured constants, those of Nb₂O₅, SrTa₂O₆, LaLuO₃ and a bismuth borate.", "electronic_dielectric_constant": 4.54, "static_dielectric_constant": 26.7, "mean_born_charges_e": {"Bi": 4.51, "La": 4.62, "O": -2.52, "Ta": 5.93, "Zr": 5.36}}, "run_times": ["r²SCAN+rVV10 relaxation, perturbation theory with a field and Allen–Feldman sums in our DFT code (102 atoms): 600 s on 16 vCPUs (AMD EPYC)."]}